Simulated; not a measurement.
{"formula": "BiFeO3", "space_group": "R3c", "property": "the elastic constants, and the bulk, shear and Young's moduli", "method": {"name": "small strains, starting from the crystal as relaxed in revPBE", "program": "our DFT code", "run_in": "revPBE", "as_run": ["Our DFT code strained the relaxed crystal, in revPBE."], "by_quantity": ["elastic constant C₁₁, elastic constant C₁₂, elastic constant C₁₃, elastic constant C₃₃, elastic constant C₄₄, elastic constant C₆₆: revPBE; from a calculation that gave no moduli"], "in_general": "The cell is strained slightly along each independent direction, its atoms are relaxed, and the elastic constants are read from the stresses, in the ground state's own method and magnetic order. The moduli are Hill's means for a dense polycrystal at 0 K. They say how a perfect crystal gives at first, and nothing of when it yields or breaks. Our DFT code, VASP or ABINIT gives the forces and stresses, and our own scripts fit the constants to them. Outside our DFT code they also relax the atoms, and they correct VASP's stress for its cutoff."}, "notes": ["Our DFT code strained the relaxed crystal, in revPBE."], "caution": "Some of these results are doubtful; see the notes after them.", "values": {"bulk_modulus_in_GPa": null, "shear_modulus_in_GPa": null, "Young's_modulus_in_GPa": null}, "structure": {"cell": {"a": 5.664, "c": 14.275}, "sites": [["Bi", "6a", 0, 0, 0], ["Fe", "6a", 0, 0, 0.2199], ["O", "18b", 0.1029, 0.3486, 0.2807]], "relaxed_in": "revPBE", "starting_structure": "a measured one from the Crystallography Open Database"}, "notes_on_the_results": {"notes": ["Elastic constants in GPa (atoms relaxed under strains of about 1%, x along a and y in the plane of a and b): C₁₁ = 171, C₁₂ = 91.2, C₁₃ = 27.0, C₃₃ = 109, C₄₄ = 17.8, C₁₄ = 27.2.", "No moduli are given, since a strain in the proportions ε₁ = −0.3, ε₂ = 0.3, ε₄ = 1 costs too little to tell whether the crystal is mechanically stable."]}, "run_times": {"this_calculation": ["Our DFT code, revPBE relaxation in a fixed cell for the elastic constants, 4 runs (10 atoms, 5×5×5 k-mesh, spin-polarised, 5 steps): 21 to 35 s each on 16 vCPUs (Intel Xeon), summing to 1.9 min.", "Our DFT code, revPBE relaxation in a fixed cell for the elastic constants (10 atoms, 5×5×5 k-mesh, spin-polarised, 1 step): 11 s on 4 vCPUs (Intel Xeon).", "Together these used 32 vCPU-minutes."]}}